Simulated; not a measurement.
{"formula": "KBSe4", "space_group": "C2/c", "property": "effective masses", "method": {"name": "r²SCAN+rVV10 without spin–orbit coupling or phonons, as the bare bands' conductivity masses, averaged over each edge's carriers at 300 K", "program": "The DFT code and BoltzTraP2 26.3.1", "known_error": "In our tests against HSE06 with spin–orbit coupling, r²SCAN's mean masses were 8% off for the electrons of 12 semiconductors and 13% off for the holes of nine, which were mostly too light."}, "notes": ["A carrier's mass is the harmonic mean over directions.", "The distance to the next band is the least at one k-point, among the states within 0.1 eV of the edge.", "Coordinates of k are in the reciprocal axes of the conventional cell.", "The remaining notes are on the crystal's structure and ground state.", "The gap in r²SCAN+rVV10 is typically 20 to 30% too narrow, by our tests."], "values": {"electron_mass_mₑ": 0.68, "electron_masses_by_direction_mₑ": {"at 19° from a": 0.26, "at 19° from the normal to the ab plane": 2.4, "along b": 7.5}, "electron_density_of_states_mass_mₑ": 1.4, "effective_density_of_conduction_states_at_300_K_per_cm3": 4.2e+19, "conduction_bottom_at": "zone-boundary point k = (0, 1, 0)", "distance_to_the_next_conduction_band_eV": 0.45, "hole_mass_mₑ": 1.2, "hole_masses_by_direction_mₑ": {"along [101]": 0.6, "along [10−1]": 1.4, "along b": 7.5}, "hole_density_of_states_mass_mₑ": 1.5, "effective_density_of_valence_states_at_300_K_per_cm3": 4.7e+19, "valence_top_at": "Γ", "distance_to_the_next_valence_band_eV": 0.22}, "structure": {"cell": {"a": 7.373, "b": 14.198, "c": 7.406, "beta": 121.86}, "sites": [["K", "4e", 0, 0.1513, 0.25], ["B", "4e", 0, 0.4632, 0.25], ["Se", "8f", 0.1239, 0.3664, 0.1371], ["Se", "8f", 0.257, 0.4615, 0.9692]], "relaxed_in": "r²SCAN+rVV10", "starting_structure": "a calculated one from the Alexandria database"}, "ground_state": {"method": "r²SCAN+rVV10", "program": "dft", "energy_above_hull_meV_per_atom": 48, "magnetic_order": "none"}, "run_times": {"this_property": ["r²SCAN+rVV10 single point with band energies, 6 runs (12 atoms, 36 k-points): from 11 s (bands at 64 k-points) to 32 s (bands at 320 k-points) on 16 vCPUs, summing to 2.3 min.", "BoltzTraP2, band interpolation and Boltzmann transport (12 atoms, 5 bands, 652 irreducible k-points): 36 s on 4 vCPUs (AMD EPYC).", "Together these used 40 vCPU-minutes."]}}